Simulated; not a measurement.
{"formula": "Hg3Sb2At2", "space_group": "P-1", "property": "electric field gradients and quadrupole couplings", "method": {"name": "r²SCAN+rVV10", "program": "dft", "known_error": "These runs use's own PAW data, which differ from the ground state's."}, "notes": ["The gradients are for atoms at rest. Vzz is the tensor's principal value of largest size. A coupling is the size of eQVzz/h, for the isotope's tabulated quadrupole moment Q (Stone, IAEA, INDC(NDS)-0833, 2021). A site's number counts its element's sites in the structure's order.", "Spin–orbit coupling is left out, which can move the gradients at and beside Hg, Sb and At. In our tests it moved some heavy elements' by next to nothing, and Bi's in Bi₂Se₃ by over half.", "The remaining notes are on the crystal's structure and ground state.", "Nearly all the compounds of At from which the hull is built are copies of like elements' compounds, so a missing competing phase is likelier than usual.", "Spin–orbit coupling, left out unless a result names it, is strong in At. In our r²SCAN tests it raised four astatides' formation energies by 0.2 eV per At atom, lowered KAtF₄'s by as much, and narrowed the astatides' gaps by up to 0.9 eV."], "caution": "The crystal's structure or ground state is in some doubt; see the notes after the results.", "structure": {"cell": {"a": 4.613, "b": 6.675, "c": 9.248, "alpha": 97.57, "beta": 120.29, "gamma": 93.79}, "sites": [["Hg", "1a", 0, 0, 0], ["Hg", "2i", 0.1731, 0.7087, 0.3593], ["Sb", "2i", 0.2898, 0.6557, 0.0997], ["At", "2i", 0.1415, 0.7874, 0.6623]], "relaxed_in": "r²SCAN+rVV10", "starting_structure": "a guess, made by putting other elements into another crystal's structure, with its cell estimated from like compounds, by learned potentials and a fit to DFT's volumes"}, "values": {"sites": {"Hg1": {"Vzz_1e21_V_per_m2": -65.2, "asymmetry": 0.13, "Vzz_axis": "towards a neighbouring Sb", "isotope": "201Hg", "quadrupole_coupling_size_MHz": 610, "highest_NQR_line_MHz": 306}, "Hg2": {"Vzz_1e21_V_per_m2": -43.0, "asymmetry": 0.05, "Vzz_axis": "along its bonds to At and Sb", "isotope": "201Hg", "quadrupole_coupling_size_MHz": 403, "highest_NQR_line_MHz": 201}, "Sb": {"Vzz_1e21_V_per_m2": -18.5, "asymmetry": 0.74, "isotope": "121Sb", "quadrupole_coupling_size_MHz": 243, "highest_NQR_line_MHz": 67.0}, "At": {"Vzz_1e21_V_per_m2": 98.6, "asymmetry": 0.12}}}, "ground_state": {"method": "r²SCAN+rVV10", "program": "dft", "energy_above_hull_meV_per_atom": 19, "magnetic_order": "none"}, "notes_on_the_results": {"notes": ["We haven't compared a gradient at Hg1, Hg2 and At with measurement, so the known error doesn't cover it.", "The remaining notes are on the crystal's structure and ground state.", "The crystal's relaxation moved far from the starting structure.", "In r²SCAN+rVV10, a gap as narrow as this crystal's is often half the real one, or less."]}, "run_times": {"this_property": ["r²SCAN+rVV10 single point with electric field gradients (7 atoms, 160 k-points): 55 s on 4 vCPUs (Intel Xeon)."]}}